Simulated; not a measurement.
{"formula": "HfNiSn", "space_group": "F-43m", "property": "the elastic constants, and the bulk, shear and Young's moduli", "method": {"name": "small strains, starting from the crystal as relaxed in optB88-vdW", "program": "VASP 6.6.1", "run_in": "optB88-vdW", "as_run": ["VASP strained the relaxed crystal, in optB88-vdW."], "in_general": "The cell is strained slightly along each independent direction, its atoms are relaxed, and the elastic constants are read from the stresses, in the ground state's own method and magnetic order. The moduli are Hill's means for a dense polycrystal at 0 K. They say how a perfect crystal gives at first, and nothing of when it yields or breaks. Our DFT code, VASP or ABINIT gives the forces and stresses, and our own scripts fit the constants to them. Outside our DFT code they also relax the atoms, and they correct VASP's stress for its cutoff."}, "notes": ["VASP strained the relaxed crystal, in optB88-vdW."], "structure": {"cell": {"a": 6.102}, "sites": [["Hf", "4a", 0, 0, 0], ["Ni", "4c", 0.25, 0.25, 0.25], ["Sn", "4b", 0.5, 0.5, 0.5]], "relaxed_in": "optB88-vdW", "starting_structure": "a calculated one from the Materials Project"}, "values": {"bulk_modulus_in_GPa": 130, "shear_modulus_in_GPa": 77, "Young's_modulus_in_GPa": 192}, "notes_on_the_results": {"notes": ["Elastic constants in GPa (atoms relaxed under strains of about 1%): C₁₁ = 241, C₁₂ = 74.5, C₄₄ = 72.5.", "A polycrystal, by Hill's mean: bulk modulus 130 GPa, shear modulus 76.6 GPa, Young's modulus 192 GPa, Poisson's ratio 0.25."]}, "run_times": {"this_calculation": ["The learned potential PET-OMat, finite-difference Hessian to precondition DFT's relaxation, 2 runs (3 atoms): 11 s each on 4 vCPUs (AMD EPYC).", "VASP, optB88-vdW relaxation in a fixed cell for the elastic constants, 2 runs (3 atoms, 17×17×17 k-mesh, 2 steps): 5.0 to 6.6 min each on 16 vCPUs.", "Together these used 3.1 vCPU-hours."]}}